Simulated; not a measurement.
{"formula": "Li6AgBr8", "space_group": "Fm-3m", "property": "magnetic ground state among collinear orders", "method": {"name": "r²SCAN", "program": "dft", "known_error": "On oxides and halides that come out as metals without a U in our tests, it told rightly whether a magnet has a net moment or is an antiferromagnet in 25 of 44, and gave moments to 32 of 38 that have no magnetic order. Its competing phases and elements may have used any of our builds. Put on one zero, their energies agreed within 0.13 meV per atom in nine of ten, but about one magnetic run in fifty ended in another state."}, "notes": ["The moments are spins alone, and a site's is that within a sphere whose radius is about 0.4 of its atom's shortest bond.", "A label such as Br2 counts that element's sites, in the structure's order.", "Without a U, r²SCAN can turn an insulating oxide or halide with moments into a metal.", "r²SCAN can give a metal moments that are too large, or that the real one lacks, and can choose the wrong order."], "caution": "Some of these results are doubtful; see the notes after them.", "values": {"magnetic_order": "ferromagnetic", "kind_of_order_is_decided_in_this_method": true, "net_moment_μB_per_formula_unit": 1.0, "magnetisation_T": 0.035, "site_moments_μB": {"Ag": 0.29, "Br2": 0.1}, "spin_polarisation_at_fermi_level_percent": -96, "whole_band_gap_of_the_insulating_spin_eV": 4.35, "list_of_orders": [{"order": "parallel spins", "energy_meV_per_magnetic_atom": 0}, {"order": "spins opposed in 1/4 of the Ag–Ag pairs at 7.77 Å", "energy_meV_per_magnetic_atom": 10.2}, {"order": "spins opposed in half of the Ag–Ag pairs at 7.77 Å", "energy_meV_per_magnetic_atom": 12.3}, {"order": "spins opposed in 2/3 of the Ag–Ag pairs at 7.77 Å", "energy_meV_per_magnetic_atom": 32}]}, "structure": {"cell": {"a": 10.985}, "sites": [["Li", "24d", 0, 0.25, 0.25], ["Ag", "4a", 0, 0, 0], ["Br", "8c", 0.25, 0.25, 0.25], ["Br", "24e", 0.2499, 0, 0]], "relaxed_in": "r²SCAN", "starting_structure": "a calculated one from the Alexandria database"}, "ground_state": {"method": "r²SCAN", "program": "dft", "energy_above_hull_meV_per_atom": 21}, "notes_on_the_results": {"notes": ["By their coarse meshes of k-points, the list's energies can be several meV off.", "The polarisation is averaged over about 0.1 eV, and is negative since it favours the minority spin.", "This is the lowest state found from nine collinear starts. The list's distances and energies, per Ag, are from rougher runs with fewer k-points, on the structure relaxed from parallel spins. With the full k-points, and relaxed only where that promised a gain, the best other state of short period (spins opposed in half of the pairs at 7.77 Å) lies 10.0 meV per Ag higher. An order that turns over less often, as with two layers up and two down, or unevenly, as with one spin in four, lies closer to parallel spins, at +6.3 meV per Ag with the full k-points, but isn't counted as the best other state. The list leaves out the state without moments, which lies at +47.", "The Ag ions lie on a symmetry axis and, by a rough count from the net moment, may have their d level partly filled. Uniform strains that split it led to no clearly lower state, but no run started from a Jahn–Teller distortion that alternates from ion to ion. So r²SCAN could have missed a gap that needs such a distortion, or an order of the orbitals or charges.", "The ground state's Fermi level lies about 0.2 eV below a gap of about 4.0 eV, with 1 hole between them for every 15 atoms. It is a half-metal, with its gap in the majority spin."]}}